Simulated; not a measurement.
{"formula": "Ni5Ir3", "space_group": "Cmmm", "property": "magnetocrystalline anisotropy and orbital moments", "method": {"name": "r²SCAN with spin–orbit coupling, in the projected form, by second variation, summed by tetrahedra, without the spins' canting", "program": "dft", "known_error": "On 20 ferromagnetic metals in our tests, given their measured structures and orders, it had the measured easy direction for 16 and the anisotropy constant within a factor of two for 10, but another order can reverse its sign. r²SCAN has no unique form for spins that can tilt. On 60 random magnets with small cells, in the DFT code but with smearing, older PAW data and coarser k-meshes, the spin–orbit part in its multicollinear form, which we trust less, differed from the projected form's by a median of 21%, and had the other sign for 6."}, "notes": ["The anisotropy field is 2K/M, the magnetic hardness is √(K/μ₀M²), and the bound on the energy product is for a coercivity as large as that field.", "With so heavy an element, second variation can be a third off a self-consistent result.", "The anisotropy is for 0 K, and includes the dipolar energy. We haven't tested the orbital moments against measurements.", "An element's sites are numbered as they come in the structure.", "The remaining notes are on the crystal's structure and ground state.", "r²SCAN can give a metal moments that are too large, or that the real one lacks, and can choose the wrong order."], "values": {"anisotropy_constant_MJ_per_m3": 6.08, "anisotropy_energy_meV_per_magnetic_atom": 1.2, "easy_axis": "b", "hard_axis": "c", "direction_is_clear_of_the_k_point_error": true, "anisotropy_field_T": 46, "magnetic_hardness_parameter": 8.26, "bound_on_the_energy_product_kJ_per_m3": 22, "spin_magnetisation_T": 0.33, "orbital_moments_μB": {"spins along b": {"Ni1": 0.069, "Ni2": 0.016, "Ni3": 0.033, "Ir1": 0.001, "Ir2": 0.015}, "spins along a": {"Ni1": 0.03, "Ni2": 0.028, "Ni3": 0.026, "Ir1": 0.047, "Ir2": 0.042}}}, "structure": {"cell": {"a": 7.12, "b": 7.333, "c": 3.677}, "sites": [["Ni", "2a", 0, 0, 0], ["Ni", "4e", 0.25, 0.25, 0], ["Ni", "4h", 0.2461, 0, 0.5], ["Ir", "2b", 0.5, 0, 0], ["Ir", "4j", 0, 0.2466, 0.5]], "relaxed_in": "r²SCAN", "starting_structure": "a calculated one from the Alexandria database"}, "ground_state": {"method": "r²SCAN", "program": "dft", "energy_above_hull_meV_per_atom": 67, "magnetic_order": "ferromagnetic"}, "notes_on_the_results": {"notes": ["Spin–orbit coupling is added to the collinear state by second variation. In r²SCAN the spin moments within atomic spheres are Ni1 0.74, Ni2 0.34, Ni3 0.39, Ir1 0.22, Ir2 0.25 μB. The magnetic atoms are taken to be those of Ni1 and Ni3.", "The easiest direction is b. Spins along a cost 1.22 meV per magnetic atom more, and along c, the hardest, 1.69. The barrier between the first two is K = 6.08 MJ/m³, to within about 1.04 from the k-points and how they are summed.", "In meV per magnetic atom, the energy along a less that along b is made of +0.80 from spin–orbit coupling in second variation with smearing, +0.41 from removing the smearing and +0.00 from the dipolar fields between the atoms (without a sample's shape). Half the change in each element's spin–orbit energy is Ni +0.02, Ir +0.63. That splits what two elements cause together equally between them, and would add up to the first part if second order were exact. The shares leave out what removing the smearing adds, so they are at best a rough guide to which element causes the anisotropy.", "Orbital moments are means over a site's atoms, projected on orthogonalised (Löwdin) atomic orbitals, in second variation, and positive where parallel to the atom's spin.", "The dipolar part is summed over the spin density of the run without spin–orbit coupling. It leaves out each atom's field on itself, taking an atom to be all the points that lie nearest to it.", "In its projected form, r²SCAN sees the spin density only along the direction that is being tested, so a tilt of the spins away from that direction has no exchange field. Symmetry lets the spins cant when they lie along some of these directions. The projected form leaves out the energy of that canting, which can exceed the whole anisotropy, and reverse its sign.", "The finest k-mesh has 11,664 points. The directions' energies are summed on it by tetrahedra, which have no smearing but converge more slowly with the k-mesh. The density, the spin and orbital moments and the elements' shares have a Gaussian smearing of 0.1 eV. The PAW data and the cutoff, of 627 eV, are the defaults of the DFT code."]}, "run_times": {"this_property": ["r²SCAN single point (8 atoms, 432 k-points, spin-polarised): 83 s on 4 vCPUs (Intel Xeon).", "NumPy and SciPy, dipolar sum over the spin density: 9 s on 4 vCPUs (Intel Xeon).", "r²SCAN single point with force-theorem magnetic anisotropy, continued from the converged state, 2 runs (8 atoms, 432 k-points, spin-polarised): 11 min (3,456-point k-mesh for the non-self-consistent bands) and 25 min (11,664-point k-mesh for the non-self-consistent bands) on 4 vCPUs (Intel Xeon).", "Together these used 2.5 vCPU-hours."]}}